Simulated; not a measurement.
{"material": "ScRh on AlGaN₂(000-1)", "family": "contacts to nitride semiconductors", "design": {"semiconductor": "AlGaN2", "face": "(000-1)", "contact": "ScRh"}, "name": "ScRh on AlGaN₂(000-1)", "semiconductor": "AlGaN2", "semiconductor_face": "(000-1)", "contact": "ScRh", "contact_structure": "relaxed from COD 2310892", "contact_space_group": "Pm-3m", "spin": "none, so any magnetic order is left out", "terminating_element": null, "segregated_element": null, "method": "Periodic cells of alternating semiconductor and contact, each with two interfaces and its own orientation of the contact, which takes the strain. The learned potential PET-MAD chose each cell's endings and arrangement. Our DFT code then relaxed all but the semiconductor's middle in r²SCAN (PAW, 480 eV). A barrier joins r²SCAN's Fermi level to the bulk's HSE06 band edges through the electrostatic potential in that middle, with spin–orbit coupling in the valence edge. It is the named face's, and the interface energy is the mean of that face's and the opposite one's. The interface energy is against the bulk semiconductor and the strained contact, whose strain energy is the learned potential's, at the chemical potentials given, which are in the middle of any range that is left free, and against the pure element for any added atoms. That with no reservoir has each cell at the potentials that favour it least, of those that the two crystals allow with the difference between the two mixed elements held as given. A relaxation has settled once its forces are under 0.12 eV/Å and the next step promises under 0.03 eV, or once they are under 0.35 eV/Å and two steps have gained under 0.03 eV.", "check_against_measurements": {"summary": "This method failed its comparison with measurements on such contacts. Against published electron barriers of 13 contacts on GaN and AlN, it was 1.16 eV off (root mean square), though studies of n-type and p-type layers differ by more than that among themselves. Within one study, the difference between two contacts was 1.00 eV off, which is worse than the 0.42 eV of predicting none. AlGaN₂, BN, most compounds and interface energies are unchecked. That comparison came before the search was made to favour stoichiometric faces, and a rerun of most of its cases was still worse than predicting none. The calculated gaps of GaN and AlN are 3.15 and 5.61 eV, against a measured 3.43 (Liu et al., MRS Proceedings) and 6.02 (Physical Review B 82, 075208, 2010). So these values are this method's, and aren't known to be a real contact's.", "properties": {}}, "notes": ["across this face the ordered alloy is a stack of pure planes, and each face is tried with only three of its four endings, so which parent compound's layer the contact meets, and a surplus of up to a plane, needn't be a preference", "on this polar face the barrier is rough, as the potential's slope in the semiconductor's middle is followed in a straight line to the face", "every interface is clean and at 0 K; the search lets the outer 3 to 4 Å of each crystal mix, which for a reactive metal can take up most or all of the contact, as that may be only 11 Å thick", "the search is short and can miss the lowest arrangement, and the barriers have no image lowering or band bending", "the k-mesh is shifted to leave out the zone's centre, so states at a band's very edge aren't sampled; a negative barrier means that the Fermi level lies in the band, and its size is rough", "VASP supplied the band edges' small steps from the k-mesh to the true extrema, and the spin–orbit shift", "the two mixed elements' chemical potentials differ as the energies of formation of AlN and GaN do, or as nearly as the contact allows", "in choosing the cells, any more or less N than a stoichiometric face has was priced at whichever end of the semiconductor's range of chemical potentials favours it least", "AlGaN₂ is an ordered crystal, which stands for the alloy with equal parts", "the search could add or remove outer atoms, so the element that meets the contact needn't be the one that usually ends this face"], "caution": "Some of these results are doubtful; see the notes after them.", "electron_barrier_eV": 1.79, "hole_barrier_eV": 2.39, "hse06_band_gap_eV": 4.18, "interface_energy_J_per_m2": 1.38, "interface_energy_with_no_reservoir_J_per_m2": 2.21, "values_are": "means over the cells", "cells_without_a_result": 0, "barrier_standard_error_eV": 0.19, "barrier_standard_error_is": "from the 0.27 eV by which such a contact's cells usually scatter", "chemical_potentials_against_the_elements_eV": {"Al": -2.6, "Ga": -0.65, "N": -0.65, "Sc": -1.09, "Rh": -1.09}, "cells": [{"contact_face": "(111)", "contact_strains_percent": [5.8, 5.8], "area_angstrom2": 60.0, "formula": "Al32Ga30N63Rh21Sc25", "electron_barrier_eV": 1.76, "hole_barrier_eV": 2.42, "interface_energy_J_per_m2": 1.11, "rough_electron_barrier_at_the_opposite_face_eV": 1.55, "k_mesh": [4, 4, 1], "largest_force_eV_per_angstrom": 0.096, "relaxation_settled": true, "thickest_mixed_layer_angstrom": 2.1, "contact_atoms": 46, "contact_atoms_over_3.6_angstrom_from_the_semiconductors": 28, "structure_from_the_learned_potential": {"lattice_angstrom": [[6.291, 5.448, 0.0], [-7.864, 2.724, 0.0], [-4.544, -1.379, 37.194]], "species": ["Rh", "Rh", "Rh", "Sc", "Sc", "Sc", "Rh", "Rh", "Rh", "Ga", "Ga", "Sc", "Al", "Sc", "Sc", "N", "Al", "N", "N", "Al", "N", "N", "N", "N", "Al", "Al", "Ga", "N", "Ga", "Ga", "Ga", "N", "N", "N", "N", "N", "N", "Ga", "Ga", "Ga", "Al", "Al", "Al", "Al", "Al", "Al", "Al", "N", "N", "N", "N", "N", "N", "N", "Ga", "Ga", "Ga", "Ga", "Ga", "Ga", "Ga", "N", "N", "N", "N", "N", "N", "N", "Al", "Al", "Al", "Al", "Al", "Al", "Al", "N", "N", "N", "N", "N", "N", "N", "Ga", "Ga", "Ga", "Ga", "Ga", "Ga", "Ga", "N", "N", "N", "N", "N", "N", "N", "Al", "Al", "Al", "Al", "Al", "Al", "Al", "N", "N", "N", "N", "N", "N", "N", "Ga", "Ga", "Ga", "Ga", "Ga", "Ga", "Ga", "N", "N", "N", "N", "N", "N", "N", "Al", "Al", "Al", "Al", "Al", "Sc", "Al", "N", "N", "N", "N", "N", "N", "N", "Sc", "Sc", "Sc", "Rh", "Rh", "Rh", "Sc", "Sc", "Sc", "Rh", "Rh", "Rh", "Sc", "Sc", "Sc", "Rh", "Rh", "Rh", "Sc", "Sc", "Sc", "Rh", "Rh", "Rh", "Sc", "Sc", "Sc", "Rh", "Rh", "Rh", "Sc", "Sc", "Sc"], "cartesian_positions_angstrom": [[4.586, 5.036, -15.342], [-0.191, 4.101, -15.31], [-4.916, 3.158, -15.172], [0.304, 1.437, -14.301], [1.962, 5.901, -14.21], [-2.777, 4.993, -14.271], [2.595, 3.156, -13.521], [-2.307, 2.277, -13.431], [-0.784, 6.787, -13.252], [4.604, 5.104, -12.962], [-0.086, 4.123, -12.932], [-5.098, 3.202, -12.58], [0.165, 5.762, -10.841], [-1.579, 2.742, -10.92], [-2.966, 5.583, -10.985], [0.183, 3.871, -10.963], [3.3, 5.638, -10.675], [1.713, 6.455, -9.979], [-6.067, 3.655, -10.69], [1.683, 2.849, -10.465], [3.298, 3.846, -10.233], [-1.33, 6.47, -9.955], [-3.12, 3.744, -9.923], [-1.357, 0.905, -9.981], [-7.709, 2.715, -10.775], [-4.718, 2.859, -9.696], [3.276, 3.708, -8.248], [1.58, 2.805, -8.592], [-1.46, 6.427, -8.028], [-1.468, 0.936, -8.034], [-2.944, 3.764, -7.974], [-7.8, 2.765, -7.274], [-4.7, 2.809, -7.557], [-3.103, 5.553, -7.345], [-1.504, 2.73, -7.28], [0.048, 5.447, -7.266], [3.22, 5.445, -7.355], [0.221, 3.552, -7.498], [-6.312, 3.986, -7.44], [1.62, 6.272, -7.974], [-4.688, 2.721, -5.434], [-3.153, 5.478, -5.43], [-1.584, 2.712, -5.37], [0.001, 5.486, -5.357], [-0.018, -0.014, -5.376], [1.552, 2.704, -5.28], [3.164, 5.431, -5.433], [-6.272, 3.579, -4.808], [3.136, 3.631, -4.829], [-3.154, 3.646, -4.876], [-1.584, 6.355, -4.821], [-1.578, 0.903, -4.823], [-0.023, 3.656, -4.797], [1.6, 6.371, -4.869], [-6.291, 3.632, -2.846], [3.145, 3.632, -2.846], [-3.145, 3.632, -2.846], [-1.573, 6.356, -2.846], [-1.573, 0.908, -2.846], [0.0, 3.632, -2.846], [1.573, 6.356, -2.846], [-4.718, 2.724, -2.178], [-3.145, 5.448, -2.178], [-1.573, 2.724, -2.178], [0.0, 5.448, -2.178], [0.0, 0.0, -2.178], [1.573, 2.724, -2.178], [3.145, 5.448, -2.178], [-4.718, 2.724, -0.286], [-3.145, 5.448, -0.286], [-1.573, 2.724, -0.286], [0.0, 5.448, -0.286], [0.0, 0.0, -0.286], [1.573, 2.724, -0.286], [3.145, 5.448, -0.286], [-6.291, 3.632, 0.286], [3.145, 3.632, 0.286], [-3.145, 3.632, 0.286], [-1.573, 6.356, 0.286], [-1.573, 0.908, 0.286], [0.0, 3.632, 0.286], [1.573, 6.356, 0.286], [-6.291, 3.632, 2.252], [3.145, 3.632, 2.252], [-3.145, 3.632, 2.252], [-1.573, 6.356, 2.252], [-1.573, 0.908, 2.252], [0.0, 3.632, 2.252], [1.573, 6.356, 2.252], [-4.718, 2.724, 2.919], [-3.145, 5.448, 2.919], [-1.573, 2.724, 2.919], [0.0, 5.448, 2.919], [0.0, 0.0, 2.919], [1.573, 2.724, 2.919], [3.145, 5.448, 2.919], [-4.717, 2.728, 4.811], [-3.146, 5.44, 4.807], [-1.572, 2.731, 4.805], [-0.0, 5.452, 4.806], [0.011, -0.002, 4.805], [1.571, 2.716, 4.805], [3.144, 5.454, 4.814], [-6.288, 3.628, 5.418], [3.141, 3.624, 5.364], [-3.145, 3.626, 5.417], [-1.579, 6.352, 5.393], [-1.555, 0.916, 5.369], [0.002, 3.634, 5.39], [1.562, 6.366, 5.389], [3.132, 3.636, 7.299], [-1.531, 0.918, 7.303], [0.004, 3.64, 7.333], [-1.595, 6.341, 7.341], [1.563, 6.382, 7.344], [-6.275, 3.617, 7.386], [-3.157, 3.621, 7.386], [3.165, 5.465, 7.878], [-3.186, 5.458, 8.022], [1.569, 2.735, 8.023], [-0.009, 5.448, 8.022], [-1.573, 8.145, 8.042], [-1.552, 2.72, 8.041], [-4.711, 2.718, 8.11], [-3.264, 5.482, 9.898], [1.609, 2.727, 9.888], [-0.043, 5.506, 9.89], [-1.504, 8.066, 9.929], [-1.504, 2.745, 9.915], [3.304, 5.58, 9.917], [-4.708, 2.747, 10.063], [-3.08, 3.664, 10.527], [-1.65, 6.255, 10.556], [-6.302, 3.653, 10.53], [3.062, 3.649, 10.639], [1.488, 6.362, 10.612], [0.033, 3.69, 10.681], [-1.27, 1.031, 10.678], [1.589, 4.789, 12.061], [0.27, 1.591, 12.088], [-1.878, 4.525, 12.071], [-0.384, 6.272, 13.35], [-2.085, 2.024, 13.327], [2.488, 2.657, 13.324], [-4.684, 2.732, 13.894], [4.715, 4.554, 13.934], [-0.005, 3.634, 14.373], [0.538, 0.87, 14.826], [2.142, 5.466, 14.816], [-2.651, 4.582, 14.819], [2.698, 2.714, 15.801], [-2.133, 1.767, 15.792], [-0.527, 6.427, 15.805], [-4.703, 2.732, 16.613], [4.73, 4.541, 16.607], [0.011, 3.634, 16.812], [2.11, 5.448, 17.527], [-2.602, 4.541, 17.536], [0.534, 0.917, 17.53], [2.654, 2.741, 18.476], [-2.084, 1.797, 18.46], [-0.533, 6.367, 18.464], [-4.7, 2.728, 19.273], [4.72, 4.545, 19.334], [0.018, 3.629, 19.338], [2.104, 5.462, 20.236], [-2.624, 4.532, 20.26], [0.55, 0.906, 20.227], [2.661, 2.727, 21.146], [-2.078, 1.807, 21.13], [-0.547, 6.366, 21.094]]}, "structure_relaxed_in_r2scan": {"lattice_angstrom": [[6.291, 5.448, 0.0], [-7.864, 2.724, 0.0], [-3.575, -1.97, 37.132]], "species": ["Rh", "Rh", "Rh", "Sc", "Sc", "Sc", "Rh", "Rh", "Rh", "Ga", "Ga", "Sc", "Al", "Sc", "Sc", "N", "Al", "N", "N", "Al", "N", "N", "N", "N", "Al", "Al", "Ga", "N", "Ga", "Ga", "Ga", "N", "N", "N", "N", "N", "N", "Ga", "Ga", "Ga", "Al", "Al", "Al", "Al", "Al", "Al", "Al", "N", "N", "N", "N", "N", "N", "N", "Ga", "Ga", "Ga", "Ga", "Ga", "Ga", "Ga", "N", "N", "N", "N", "N", "N", "N", "Al", "Al", "Al", "Al", "Al", "Al", "Al", "N", "N", "N", "N", "N", "N", "N", "Ga", "Ga", "Ga", "Ga", "Ga", "Ga", "Ga", "N", "N", "N", "N", "N", "N", "N", "Al", "Al", "Al", "Al", "Al", "Al", "Al", "N", "N", "N", "N", "N", "N", "N", "Ga", "Ga", "Ga", "Ga", "Ga", "Ga", "Ga", "N", "N", "N", "N", "N", "N", "N", "Al", "Al", "Al", "Al", "Al", "Sc", "Al", "N", "N", "N", "N", "N", "N", "N", "Sc", "Sc", "Sc", "Rh", "Rh", "Rh", "Sc", "Sc", "Sc", "Rh", "Rh", "Rh", "Sc", "Sc", "Sc", "Rh", "Rh", "Rh", "Sc", "Sc", "Sc", "Rh", "Rh", "Rh", "Sc", "Sc", "Sc", "Rh", "Rh", "Rh", "Sc", "Sc", "Sc"], "cartesian_positions_angstrom": [[3.489, 5.584, -15.118], [-1.197, 4.697, -15.194], [-5.903, 3.765, -15.115], [-0.733, 2.038, -14.138], [1.038, 6.397, -13.953], [-3.791, 5.554, -14.088], [1.282, 3.583, -13.103], [-3.385, 2.982, -13.147], [-1.666, 7.331, -13.2], [3.814, 5.548, -12.755], [-1.128, 4.722, -12.815], [-6.064, 3.713, -12.624], [0.086, 5.398, -10.446], [-1.457, 2.646, -10.757], [-3.093, 5.419, -10.762], [0.117, 3.647, -9.814], [3.206, 5.402, -10.348], [1.636, 6.329, -9.915], [-6.193, 3.619, -10.226], [1.625, 2.855, -10.547], [3.156, 3.626, -9.838], [-1.423, 6.329, -9.862], [-3.075, 3.555, -9.85], [-1.463, 0.76, -9.861], [-7.832, 2.59, -10.601], [-4.502, 2.631, -10.584], [3.203, 3.596, -7.907], [1.627, 2.669, -7.287], [-1.516, 6.328, -7.931], [-1.5, 0.885, -7.924], [-3.076, 3.611, -7.933], [-7.778, 2.708, -7.297], [-4.681, 2.714, -7.31], [-3.085, 5.426, -7.26], [-1.52, 2.693, -7.253], [0.056, 5.427, -7.254], [3.196, 5.431, -7.278], [0.05, 3.606, -7.899], [-6.23, 3.609, -8.021], [1.615, 6.336, -7.926], [-4.692, 2.716, -5.395], [-3.109, 5.434, -5.373], [-1.54, 2.706, -5.37], [0.035, 5.436, -5.369], [0.046, -0.012, -5.39], [1.606, 2.697, -5.384], [3.179, 5.436, -5.38], [-6.258, 3.617, -4.806], [3.172, 3.618, -4.813], [-3.119, 3.617, -4.81], [-1.54, 6.347, -4.807], [-1.536, 0.888, -4.811], [0.034, 3.616, -4.808], [1.606, 6.35, -4.812], [-6.291, 3.632, -2.846], [3.145, 3.632, -2.846], [-3.145, 3.632, -2.846], [-1.573, 6.356, -2.846], [-1.573, 0.908, -2.846], [0.0, 3.632, -2.846], [1.573, 6.356, -2.846], [-4.718, 2.724, -2.178], [-3.145, 5.448, -2.178], [-1.573, 2.724, -2.178], [0.0, 5.448, -2.178], [0.0, 0.0, -2.178], [1.573, 2.724, -2.178], [3.145, 5.448, -2.178], [-4.718, 2.724, -0.286], [-3.145, 5.448, -0.286], [-1.573, 2.724, -0.286], [0.0, 5.448, -0.286], [0.0, 0.0, -0.286], [1.573, 2.724, -0.286], [3.145, 5.448, -0.286], [-6.291, 3.632, 0.286], [3.145, 3.632, 0.286], [-3.145, 3.632, 0.286], [-1.573, 6.356, 0.286], [-1.573, 0.908, 0.286], [0.0, 3.632, 0.286], [1.573, 6.356, 0.286], [-6.291, 3.632, 2.252], [3.145, 3.632, 2.252], [-3.145, 3.632, 2.252], [-1.573, 6.356, 2.252], [-1.573, 0.908, 2.252], [0.0, 3.632, 2.252], [1.573, 6.356, 2.252], [-4.718, 2.724, 2.919], [-3.145, 5.448, 2.919], [-1.573, 2.724, 2.919], [0.0, 5.448, 2.919], [0.0, 0.0, 2.919], [1.573, 2.724, 2.919], [3.145, 5.448, 2.919], [-4.719, 2.728, 4.814], [-3.15, 5.441, 4.812], [-1.575, 2.731, 4.808], [-0.002, 5.453, 4.809], [0.009, -0.002, 4.81], [1.568, 2.717, 4.809], [3.143, 5.454, 4.82], [-6.287, 3.63, 5.41], [3.138, 3.626, 5.359], [-3.147, 3.627, 5.408], [-1.579, 6.352, 5.385], [-1.556, 0.917, 5.364], [-0.0, 3.636, 5.383], [1.562, 6.368, 5.384], [3.125, 3.638, 7.306], [-1.532, 0.922, 7.31], [0.001, 3.641, 7.335], [-1.595, 6.341, 7.344], [1.561, 6.386, 7.352], [-6.275, 3.617, 7.388], [-3.163, 3.622, 7.387], [3.163, 5.467, 7.869], [-3.187, 5.456, 7.997], [1.561, 2.732, 8.011], [-0.007, 5.447, 8.011], [-1.571, 8.147, 8.019], [-1.557, 2.729, 8.028], [-4.714, 2.721, 8.107], [-3.264, 5.484, 9.886], [1.604, 2.724, 9.891], [-0.047, 5.507, 9.892], [-1.504, 8.074, 9.918], [-1.514, 2.761, 9.916], [3.298, 5.581, 9.922], [-4.715, 2.749, 10.088], [-3.084, 3.675, 10.518], [-1.654, 6.262, 10.508], [-6.312, 3.653, 10.528], [3.06, 3.655, 10.578], [1.492, 6.351, 10.597], [0.029, 3.694, 10.666], [-1.264, 1.045, 10.627], [1.558, 4.785, 12.082], [0.213, 1.606, 12.087], [-1.902, 4.556, 12.096], [-0.414, 6.216, 13.529], [-2.042, 2.097, 13.523], [2.404, 2.723, 13.508], [-4.738, 2.755, 14.011], [4.685, 4.596, 14.081], [-0.035, 3.656, 14.486], [0.485, 0.854, 14.917], [2.165, 5.516, 14.915], [-2.716, 4.663, 14.917], [2.649, 2.74, 15.934], [-2.172, 1.824, 15.937], [-0.566, 6.442, 15.942], [-4.749, 2.763, 16.727], [4.686, 4.578, 16.746], [-0.039, 3.66, 16.96], [2.055, 5.469, 17.636], [-2.642, 4.568, 17.668], [0.486, 0.944, 17.65], [2.601, 2.754, 18.598], [-2.129, 1.818, 18.598], [-0.575, 6.376, 18.591], [-4.758, 2.736, 19.368], [4.682, 4.565, 19.412], [-0.03, 3.635, 19.475], [2.055, 5.461, 20.33], [-2.662, 4.523, 20.38], [0.49, 0.901, 20.348], [2.625, 2.722, 21.239], [-2.144, 1.797, 21.236], [-0.601, 6.347, 21.225]]}}, {"contact_face": "(111)", "contact_strains_percent": [5.8, 5.8], "area_angstrom2": 60.0, "formula": "Al32Ga28N63Rh20Sc25", "electron_barrier_eV": 1.82, "hole_barrier_eV": 2.36, "interface_energy_J_per_m2": 1.65, "rough_electron_barrier_at_the_opposite_face_eV": 1.22, "depth_of_the_deepest_atom_whose_bonding_differs_from_the_bulks_angstrom": 5.2, "k_mesh": [4, 4, 1], "largest_force_eV_per_angstrom": 0.025, "relaxation_settled": true, "thickest_mixed_layer_angstrom": 1.3, "contact_atoms": 45, "contact_atoms_over_3.6_angstrom_from_the_semiconductors": 31, "structure_from_the_learned_potential": {"lattice_angstrom": [[6.291, 5.448, 0.0], [-7.864, 2.724, 0.0], [0.564, -2.1, 36.588]], "species": ["Rh", "Rh", "Rh", "Sc", "Sc", "Sc", "Rh", "Rh", "Rh", "Sc", "N", "Sc", "Al", "N", "Al", "Sc", "N", "N", "N", "N", "Sc", "Al", "N", "Al", "Ga", "Ga", "N", "Ga", "Ga", "N", "N", "N", "N", "N", "N", "Ga", "Ga", "Ga", "Al", "Al", "Al", "Al", "Al", "Al", "Al", "N", "N", "N", "N", "N", "N", "N", "Ga", "Ga", "Ga", "Ga", "Ga", "Ga", "Ga", "N", "N", "N", "N", "N", "N", "N", "Al", "Al", "Al", "Al", "Al", "Al", "Al", "N", "N", "N", "N", "N", "N", "N", "Ga", "Ga", "Ga", "Ga", "Ga", "Ga", "Ga", "N", "N", "N", "N", "N", "N", "N", "Al", "Al", "Al", "Al", "Al", "Al", "Al", "N", "N", "N", "N", "N", "N", "N", "Ga", "Ga", "Ga", "Ga", "Ga", "Ga", "Ga", "N", "N", "N", "N", "N", "N", "N", "Al", "Al", "Al", "Al", "Al", "Al", "Al", "N", "N", "N", "N", "N", "N", "N", "Sc", "Sc", "Sc", "Rh", "Rh", "Sc", "Sc", "Sc", "Rh", "Rh", "Rh", "Sc", "Sc", "Sc", "Rh", "Rh", "Rh", "Sc", "Sc", "Sc", "Rh", "Rh", "Rh", "Sc", "Sc", "Sc", "Rh", "Rh", "Rh", "Sc", "Sc", "Sc"], "cartesian_positions_angstrom": [[5.208, 4.822, -14.686], [0.602, 3.911, -14.625], [-4.266, 3.07, -14.571], [-1.562, 2.169, -13.95], [0.121, 6.543, -13.703], [3.014, 2.981, -13.391], [2.893, 5.88, -13.114], [-1.94, 4.685, -13.043], [0.844, 1.135, -12.994], [5.251, 4.85, -12.144], [1.242, 6.163, -11.778], [-4.89, 2.741, -11.296], [-0.237, 5.183, -11.163], [3.154, 3.273, -11.19], [1.472, 2.433, -10.865], [-1.442, 2.44, -10.91], [-1.61, 6.327, -10.62], [-3.16, 3.319, -10.287], [-1.605, 0.515, -9.987], [0.215, 3.648, -10.098], [2.665, 5.238, -10.475], [-3.173, 5.233, -10.403], [-6.313, 3.55, -9.868], [-1.496, 7.9, -9.629], [-3.2, 3.409, -8.294], [0.05, 3.63, -8.108], [-3.284, 5.342, -8.564], [-6.161, 3.649, -7.936], [-1.694, 0.848, -7.991], [-1.585, 8.047, -7.539], [3.101, 5.381, -7.261], [-1.577, 2.702, -7.442], [-0.081, 5.373, -7.272], [-4.67, 2.666, -7.298], [1.569, 2.707, -7.264], [-1.881, 6.034, -7.415], [3.311, 3.497, -7.458], [1.456, 6.291, -8.157], [-4.695, 2.715, -5.413], [-3.139, 5.476, -5.25], [-1.583, 2.738, -5.476], [0.032, 5.422, -5.375], [0.004, -0.001, -5.449], [1.524, 2.705, -5.359], [3.131, 5.471, -5.372], [-6.296, 3.61, -4.863], [3.106, 3.634, -4.8], [-3.137, 3.635, -4.829], [-1.532, 6.382, -4.798], [-1.557, 0.914, -4.883], [-0.028, 3.616, -4.822], [1.575, 6.36, -4.809], [-6.291, 3.632, -2.846], [3.145, 3.632, -2.846], [-3.145, 3.632, -2.846], [-1.573, 6.356, -2.846], [-1.573, 0.908, -2.846], [0.0, 3.632, -2.846], [1.573, 6.356, -2.846], [-4.718, 2.724, -2.178], [-3.145, 5.448, -2.178], [-1.573, 2.724, -2.178], [0.0, 5.448, -2.178], [0.0, 0.0, -2.178], [1.573, 2.724, -2.178], [3.145, 5.448, -2.178], [-4.718, 2.724, -0.286], [-3.145, 5.448, -0.286], [-1.573, 2.724, -0.286], [0.0, 5.448, -0.286], [0.0, 0.0, -0.286], [1.573, 2.724, -0.286], [3.145, 5.448, -0.286], [-6.291, 3.632, 0.286], [3.145, 3.632, 0.286], [-3.145, 3.632, 0.286], [-1.573, 6.356, 0.286], [-1.573, 0.908, 0.286], [0.0, 3.632, 0.286], [1.573, 6.356, 0.286], [-6.291, 3.632, 2.252], [3.145, 3.632, 2.252], [-3.145, 3.632, 2.252], [-1.573, 6.356, 2.252], [-1.573, 0.908, 2.252], [0.0, 3.632, 2.252], [1.573, 6.356, 2.252], [-4.718, 2.724, 2.919], [-3.145, 5.448, 2.919], [-1.573, 2.724, 2.919], [0.0, 5.448, 2.919], [0.0, 0.0, 2.919], [1.573, 2.724, 2.919], [3.145, 5.448, 2.919], [-4.71, 2.724, 4.809], [-3.148, 5.444, 4.806], [-1.571, 2.724, 4.81], [-0.004, 5.443, 4.809], [-0.001, 0.008, 4.809], [1.572, 2.73, 4.806], [3.152, 5.448, 4.806], [-6.284, 3.638, 5.376], [3.146, 3.632, 5.397], [-3.138, 3.632, 5.406], [-1.582, 6.359, 5.377], [-1.576, 0.914, 5.407], [-0.003, 3.625, 5.407], [1.574, 6.346, 5.375], [-6.263, 3.652, 7.316], [1.574, 6.324, 7.314], [-1.603, 6.373, 7.316], [3.145, 3.633, 7.348], [-1.579, 0.934, 7.37], [-0.017, 3.615, 7.371], [-3.12, 3.627, 7.37], [0.025, 0.025, 7.969], [-4.71, 2.691, 7.965], [-0.034, 5.459, 7.967], [1.579, 2.732, 8.047], [3.148, 5.441, 8.043], [-3.155, 5.451, 8.046], [-1.573, 2.725, 8.115], [-7.749, 2.803, 9.815], [-4.707, 2.59, 9.809], [-0.124, 5.509, 9.812], [1.574, 2.732, 9.934], [3.151, 5.453, 9.926], [-3.15, 5.442, 9.931], [-1.571, 2.726, 10.071], [-1.639, 6.456, 10.506], [-6.169, 3.638, 10.508], [1.518, 6.253, 10.506], [-3.217, 3.608, 10.542], [0.016, 3.706, 10.542], [-1.518, 0.859, 10.542], [3.148, 3.64, 10.683], [1.061, 4.736, 12.057], [-4.631, 3.98, 12.067], [5.126, 4.876, 12.051], [3.133, 3.612, 13.197], [-0.007, 7.245, 13.366], [-2.015, 5.371, 14.086], [0.952, 1.776, 14.097], [2.638, 6.441, 14.107], [0.587, 4.512, 14.829], [-4.215, 3.687, 14.834], [5.192, 5.384, 14.818], [-1.572, 2.722, 15.783], [3.151, 3.614, 15.796], [0.008, 7.253, 15.789], [1.001, 1.82, 16.641], [-2.077, 5.387, 16.63], [2.658, 6.387, 16.65], [-4.2, 3.62, 17.558], [0.549, 4.535, 17.537], [5.254, 5.44, 17.498], [-1.57, 2.716, 18.389], [3.148, 3.63, 18.406], [0.014, 7.259, 18.428], [1.041, 1.802, 19.368], [-2.064, 5.434, 19.308], [2.647, 6.363, 19.373], [-4.175, 3.63, 20.217], [0.531, 4.537, 20.18], [5.258, 5.439, 20.091], [-1.596, 2.784, 21.109], [3.17, 3.557, 21.014], [0.091, 7.262, 21.084]]}, "structure_relaxed_in_r2scan": {"lattice_angstrom": [[6.291, 5.448, 0.0], [-7.864, 2.724, 0.0], [0.559, -2.089, 36.675]], "species": ["Rh", "Rh", "Rh", "Sc", "Sc", "Sc", "Rh", "Rh", "Rh", "Sc", "N", "Sc", "Al", "N", "Al", "Sc", "N", "N", "N", "N", "Sc", "Al", "N", "Al", "Ga", "Ga", "N", "Ga", "Ga", "N", "N", "N", "N", "N", "N", "Ga", "Ga", "Ga", "Al", "Al", "Al", "Al", "Al", "Al", "Al", "N", "N", "N", "N", "N", "N", "N", "Ga", "Ga", "Ga", "Ga", "Ga", "Ga", "Ga", "N", "N", "N", "N", "N", "N", "N", "Al", "Al", "Al", "Al", "Al", "Al", "Al", "N", "N", "N", "N", "N", "N", "N", "Ga", "Ga", "Ga", "Ga", "Ga", "Ga", "Ga", "N", "N", "N", "N", "N", "N", "N", "Al", "Al", "Al", "Al", "Al", "Al", "Al", "N", "N", "N", "N", "N", "N", "N", "Ga", "Ga", "Ga", "Ga", "Ga", "Ga", "Ga", "N", "N", "N", "N", "N", "N", "N", "Al", "Al", "Al", "Al", "Al", "Al", "Al", "N", "N", "N", "N", "N", "N", "N", "Sc", "Sc", "Sc", "Rh", "Rh", "Sc", "Sc", "Sc", "Rh", "Rh", "Rh", "Sc", "Sc", "Sc", "Rh", "Rh", "Rh", "Sc", "Sc", "Sc", "Rh", "Rh", "Rh", "Sc", "Sc", "Sc", "Rh", "Rh", "Rh", "Sc", "Sc", "Sc"], "cartesian_positions_angstrom": [[5.239, 4.826, -14.742], [0.622, 3.916, -14.663], [-4.262, 3.049, -14.6], [-1.546, 2.172, -14.001], [0.164, 6.538, -13.704], [3.018, 2.968, -13.362], [2.93, 5.864, -13.13], [-1.916, 4.648, -13.074], [0.842, 1.121, -13.014], [5.32, 4.867, -12.183], [1.257, 6.129, -11.826], [-4.91, 2.674, -11.194], [-0.232, 5.165, -11.181], [3.136, 3.214, -11.208], [1.454, 2.39, -10.882], [-1.446, 2.417, -10.93], [-1.598, 6.306, -10.637], [-3.149, 3.289, -10.282], [-1.598, 0.498, -9.988], [0.217, 3.634, -10.109], [2.693, 5.196, -10.531], [-3.167, 5.21, -10.451], [-6.34, 3.531, -9.842], [-1.511, 7.861, -9.62], [-3.205, 3.431, -8.308], [0.043, 3.633, -8.122], [-3.306, 5.364, -8.626], [-6.177, 3.64, -7.933], [-1.709, 0.85, -8.014], [-1.6, 8.047, -7.514], [3.091, 5.373, -7.266], [-1.581, 2.702, -7.444], [-0.107, 5.377, -7.286], [-4.672, 2.668, -7.302], [1.565, 2.704, -7.262], [-1.925, 6.024, -7.438], [3.306, 3.492, -7.501], [1.453, 6.298, -8.196], [-4.697, 2.713, -5.423], [-3.131, 5.482, -5.26], [-1.586, 2.739, -5.487], [0.023, 5.427, -5.394], [-0.002, -0.01, -5.456], [1.528, 2.708, -5.363], [3.127, 5.463, -5.384], [-6.298, 3.611, -4.849], [3.103, 3.638, -4.777], [-3.139, 3.634, -4.816], [-1.522, 6.387, -4.763], [-1.564, 0.913, -4.869], [-0.026, 3.619, -4.815], [1.572, 6.358, -4.806], [-6.291, 3.632, -2.846], [3.145, 3.632, -2.846], [-3.145, 3.632, -2.846], [-1.573, 6.356, -2.846], [-1.573, 0.908, -2.846], [0.0, 3.632, -2.846], [1.573, 6.356, -2.846], [-4.718, 2.724, -2.178], [-3.145, 5.448, -2.178], [-1.573, 2.724, -2.178], [0.0, 5.448, -2.178], [0.0, 0.0, -2.178], [1.573, 2.724, -2.178], [3.145, 5.448, -2.178], [-4.718, 2.724, -0.286], [-3.145, 5.448, -0.286], [-1.573, 2.724, -0.286], [0.0, 5.448, -0.286], [0.0, 0.0, -0.286], [1.573, 2.724, -0.286], [3.145, 5.448, -0.286], [-6.291, 3.632, 0.286], [3.145, 3.632, 0.286], [-3.145, 3.632, 0.286], [-1.573, 6.356, 0.286], [-1.573, 0.908, 0.286], [0.0, 3.632, 0.286], [1.573, 6.356, 0.286], [-6.291, 3.632, 2.252], [3.145, 3.632, 2.252], [-3.145, 3.632, 2.252], [-1.573, 6.356, 2.252], [-1.573, 0.908, 2.252], [0.0, 3.632, 2.252], [1.573, 6.356, 2.252], [-4.718, 2.724, 2.919], [-3.145, 5.448, 2.919], [-1.573, 2.724, 2.919], [0.0, 5.448, 2.919], [0.0, 0.0, 2.919], [1.573, 2.724, 2.919], [3.145, 5.448, 2.919], [-4.711, 2.722, 4.816], [-3.148, 5.444, 4.814], [-1.573, 2.724, 4.815], [-0.006, 5.443, 4.816], [-0.002, 0.007, 4.816], [1.57, 2.729, 4.814], [3.15, 5.449, 4.814], [-6.283, 3.637, 5.373], [3.145, 3.632, 5.384], [-3.138, 3.63, 5.399], [-1.58, 6.361, 5.373], [-1.574, 0.916, 5.399], [-0.006, 3.628, 5.4], [1.572, 6.348, 5.372], [-6.264, 3.647, 7.328], [1.569, 6.326, 7.327], [-1.599, 6.373, 7.328], [3.145, 3.632, 7.346], [-1.572, 0.937, 7.377], [-0.025, 3.619, 7.378], [-3.122, 3.618, 7.376], [0.024, 0.024, 7.968], [-4.71, 2.692, 7.966], [-0.034, 5.458, 7.968], [1.574, 2.734, 8.012], [3.152, 5.444, 8.007], [-3.155, 5.444, 8.01], [-1.573, 2.725, 8.115], [-7.755, 2.803, 9.839], [-4.706, 2.593, 9.836], [-0.122, 5.503, 9.84], [1.572, 2.733, 9.909], [3.153, 5.451, 9.901], [-3.154, 5.438, 9.906], [-1.573, 2.725, 10.108], [-1.649, 6.449, 10.476], [-6.172, 3.65, 10.477], [1.528, 6.246, 10.475], [-3.222, 3.619, 10.539], [0.028, 3.704, 10.539], [-1.526, 0.85, 10.537], [3.148, 3.639, 10.583], [1.149, 4.715, 12.057], [-4.661, 4.06, 12.071], [5.072, 4.81, 12.046], [3.138, 3.611, 13.419], [0.018, 7.233, 13.449], [-1.998, 5.361, 14.15], [0.927, 1.754, 14.173], [2.658, 6.452, 14.178], [0.559, 4.497, 14.902], [-4.196, 3.656, 14.905], [5.202, 5.402, 14.87], [-1.576, 2.727, 15.856], [3.148, 3.588, 15.896], [0.018, 7.242, 15.858], [1.006, 1.816, 16.723], [-2.085, 5.385, 16.706], [2.663, 6.37, 16.736], [-4.201, 3.61, 17.647], [0.543, 4.53, 17.606], [5.26, 5.444, 17.547], [-1.565, 2.718, 18.48], [3.152, 3.626, 18.49], [0.023, 7.259, 18.506], [1.03, 1.812, 19.434], [-2.053, 5.457, 19.347], [2.662, 6.35, 19.44], [-4.169, 3.636, 20.298], [0.552, 4.541, 20.25], [5.272, 5.434, 20.127], [-1.604, 2.816, 21.166], [3.191, 3.539, 21.08], [0.114, 7.257, 21.144]]}}], "notes_on_the_results": {"notes": ["in cell 1 one or more of the contact's atoms have at least four N neighbours, as in their nitride, which the mixed layer's thickness can miss; the barrier is that of this reacted interface", "in 1 of its 2 cells the two crystals have mixed, so the interface isn't abrupt: the barrier there is that of the mixed layer found, and not of the contact's own crystal and face, and the interface energy includes the heat of that reaction, as far as this thin cell and short search let it go", "the search could add or remove atoms at the chemical potentials given, as if from a reservoir, and the interface energy includes what that gained; had the two crystals been their only source, with pure elements left over or the alloy's proportions shifted, the same cells would give 2.21 J/m², or less if those elements reacted in turn"]}, "run_times": ["structure search with the learned potential PET-MAD, 2 runs (168 to 171 atoms): 628 to 631 s each on 16 vCPUs (Intel Xeon).", "r²SCAN relaxation in our DFT code, 2 runs (168 to 171 atoms): 244 to 737 s each on 16 vCPUs (AMD EPYC).", "r²SCAN single point in our DFT code (171 atoms): 1,383 s on 16 vCPUs (Intel Xeon).", "r²SCAN single point in our DFT code (168 atoms): 196 s on 16 vCPUs (AMD EPYC)."]}